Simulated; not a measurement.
{"formula": "Mg2Ag7Al2", "space_group": "Imm2", "property": "Bader charges", "method": {"name": "r²SCAN, with Bader's analysis of the density", "program": "our DFT code", "known_error": "In our tests on over 100 crystals, our DFT code's and VASP's mean charges of an element differed by 0.01 e in the median, and by about 0.3 e at most, in perchlorates, where our DFT code's match a calculation with all the electrons."}, "notes": ["Sites are numbered by element in the order of the structure's list, and are given only where an element's atoms differ by 0.05 e or more.", "A Bader charge is not an oxidation state: in a salt it's usually smaller, and in an alloy it also counts how the atoms share the space.", "Our own script averages the atoms' charges, and gives any maximum of the density on a bond between two like atoms of a non-metal or metalloid to those atoms.", "Electrons between the atoms, as in an electride, count as an atom's unless the density has a maximum there."], "values": {"mean_charges_e": {"Mg": 1.58, "Ag": -0.74, "Al": 1.01}, "charges_of_unlike_sites_e": {"Ag1": -0.54, "Ag2": -0.65, "Ag3": -0.72, "Ag4": -0.95, "Al1": 0.83, "Al2": 1.19}, "mean_basin_volumes_Å3": {"Mg": 6.0, "Ag": 22.2, "Al": 11.9}}, "structure": {"cell": {"a": 4.518, "b": 12.22, "c": 6.929}, "sites": [["Mg", "4d", 0, 0.2112, 0], ["Ag", "2a", 0, 0, 0.1651], ["Ag", "4d", 0, 0.1498, 0.4898], ["Ag", "4d", 0, 0.3607, 0.7023], ["Ag", "4d", 0, 0.3694, 0.2961], ["Al", "2a", 0, 0, 0.7757], ["Al", "2b", 0, 0.5, 0.9915]], "relaxed_in": "r²SCAN", "starting_structure": "a calculated one from the Alexandria database"}, "ground_state": {"method": "r²SCAN", "program": "our DFT code", "energy_above_hull_meV_per_atom": 56, "magnetic_order": "none"}, "run_times": {"this_property": ["Our DFT code, r²SCAN single point with Bader charges (11 atoms, 480 k-points): 1.7 min on 4 vCPUs (Intel Xeon)."]}}